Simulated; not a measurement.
{"formula": "BaCa2Se3", "space_group": "P-3m1", "property": "surface energy and band edges", "of": {"face": "(1 0 -1 1)", "termination": "half a plane of Se, with Ca at 0.63 Å, Se at 1.27 Å and Ba at 1.77 Å beneath it as cut"}, "method": {"name": "r²SCAN+rVV10 on a slab, with HSE06 for the band edges that are marked so", "program": "dft", "known_error": "In our tests on ten faces, ionisation energies were on average 0.4 eV off in HSE06 and 0.8 in r²SCAN, and up to 1.1 and 1.7 too low (MgO), and seven faces' affinities 0.3 and 0.4 eV off on average, and up to 0.9 and 1.2; the surface energy is untested."}, "notes": ["The band edges are the crystal's own, and leave out the face's states in the gap.", "The cut leaves half of one plane on each side, and a face that ends in a whole plane can have very different values.", "The cut breaks 10.2 Ca–Se (3.00 Å) and 4.1 Ba–Se (3.23 Å) bonds per nm², for the two new faces together.", "The slab is bare and stoichiometric. A learned potential (PET-OMat) chose its cut and starting positions, from which r²SCAN+rVV10 relaxed it, with its middle held. A reconstruction may have been missed.", "The remaining notes are on the crystal's structure and ground state.", "The gap in r²SCAN+rVV10 is typically 20 to 30% too narrow, by our tests."], "values": {"surface_energy_J_per_m2": 0.72, "ionisation_energy_eV": 5.04, "electron_affinity_eV": 2.87, "ionisation_energy_hse06_eV": 5.31, "electron_affinity_hse06_eV": 2.64, "gap_at_face_eV": 1.92, "filled_surface_states_above_valence_top_eV": 0.25, "tensile_surface_stress_averaged_over_directions_N_per_m": 0.2, "outer_atoms_move_out_from_slab_middle_A": {"Se": -0.13}}, "structure": {"cell": {"a": 4.334, "c": 10.692}, "sites": [["Ba", "1a", 0, 0, 0], ["Ca", "2d", "1/3", "2/3", 0.3449], ["Se", "1b", 0, 0, 0.5], ["Se", "2d", "1/3", "2/3", 0.8091]], "relaxed_in": "r²SCAN+rVV10", "starting_structure": "a calculated one from the Open Quantum Materials Database", "slab": {"atoms": 72, "thickness_A": 21.2, "surface_cell": {"a": 8.67, "b": 11.54, "gamma": 79.2}}}, "ground_state": {"method": "r²SCAN+rVV10", "program": "dft", "energy_above_hull_meV_per_atom": 37, "magnetic_order": "none"}, "notes_on_the_results": {"notes": ["Another cut of this face gives 0.69 J/m²."]}, "run_times": {"this_property": ["The learned potential PET-OMat, first guess at the structure, which DFT may not use (6 atoms): 6 s on 4 vCPUs (AMD EPYC).", "The learned potential PET-OMat, screening and relaxations of candidate slabs, 3 runs (at most 128 atoms): from 33 s (1 face) to 1.8 min (13 faces) on 16 vCPUs (Intel Xeon), summing to 3.2 min.", "r²SCAN+rVV10 relaxation in a fixed cell, 10 runs (cell with vacuum): from 26 s (30 atoms, 8 k-points, 4 steps) to 93 s (72 atoms, 4 k-points, 4 steps) on 16 vCPUs (Intel Xeon), summing to 9.1 min.", "r²SCAN+rVV10 single point, 13 runs (cell with vacuum): from 17 s (48 atoms, 4 k-points) to 74 s (48 atoms, 6 k-points) on 16 vCPUs, summing to 7.3 min.", "r²SCAN+rVV10 single point, 6 runs: from 6 s (6 atoms, 80 k-points) to 33 s (24 atoms, 6 k-points, cell with vacuum) on 4 vCPUs (Intel Xeon), summing to 1.8 min.", "r²SCAN+rVV10 single point with band energies, 5 runs (cell with vacuum): from 58 s (42 atoms, 10 k-points, bands at 21 k-points) to 3.3 min (72 atoms, 6 k-points, bands at 17 k-points) on 16 vCPUs (Intel Xeon), summing to 10 min.", "r²SCAN+rVV10 single point with band energies, 2 runs (6 atoms, bands at 1 k-point): 5 s (50 k-points) and 6 s (81 k-points) on 4 vCPUs (Intel Xeon).", "HSE06 single point with band energies (6 atoms, 81 k-points, bands at 1 k-point): 13 s on 16 vCPUs (Intel Xeon).", "HSE06 single point, 5 runs (cell with vacuum): from 60 s (30 atoms, 3 k-points) to 3.5 min (48 atoms, 4 k-points) on 16 vCPUs (Intel Xeon), summing to 11 min.", "Together these used 11 vCPU-hours.", "These runs were for 5 cuts of its faces together."]}}